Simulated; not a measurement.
{"formula": "Tl2MgCr3F12", "space_group": "R-3m", "property": "plasma frequency and Fermi velocity", "method": {"name": "r²SCAN+U (U = 1 eV on Cr)", "program": "The DFT code and BoltzTraP2 26.3.1", "known_error": "In our tests on 28 metals, its plasma frequencies missed the measured ones by 13% in the median and were mostly too high, most of all in the magnets Fe and FeSn, at 1.7 and 2.6 times the measured."}, "notes": ["BoltzTraP2 interpolated the bands from 231 irreducible k-points. The sums over the Fermi surface are at 300 K, without spin–orbit coupling. The plasma frequency is Drude's, unscreened. All electrons are taken to have one mean free path λ, which isn't calculated. Correlations that make electrons heavier are left out.", "These figures depend on the U, and this method can leave a real Mott insulator metallic.", "These are the figures of the magnetic order that is given, and can change much with that order.", "The remaining notes are on the crystal's structure and ground state.", "r²SCAN+U can choose the wrong magnetic order, or give one to a crystal that really has none."], "caution": "Some of these results are doubtful; see the notes after them.", "values": {"plasma_frequency_eV": 0.83, "rms_fermi_velocity_1e5_m_per_s": 1.23, "resistivity_times_mean_free_path_1e-16_ohm_m2": 100, "lowest_plasma_frequency_eV": 0.05, "highest_plasma_frequency_eV": 1.01, "resistivity_times_mean_free_path_along_best_axis_1e-16_ohm_m2": 67.0, "resistivity_times_mean_free_path_along_worst_axis_1e-16_ohm_m2": null, "spin_polarisation_of_current_percent": 100}, "structure": {"cell": {"a": 7.395, "c": 17.624}, "sites": [["Tl", "6c", 0, 0, 0.3382], ["Mg", "3a", 0, 0, 0], ["Cr", "9d", 0.5, 0, 0.5], ["F", "18h", 0.1239, 0.8761, 0.1935], ["F", "18h", 0.1285, 0.8715, 0.9385]], "relaxed_in": "r²SCAN+U (U = 1 eV on Cr)", "starting_structure": "a calculated one from the Alexandria database"}, "ground_state": {"method": "r²SCAN+U", "program": "dft", "energy_above_hull_meV_per_atom": 9, "magnetic_order": "ferromagnetic", "kind_of_order_is_decided_in_this_method": false}, "notes_on_the_results": {"notes": ["The plasma frequency is 1.01 eV in the ab plane and 0.05 along c, with a root mean square of 0.83.", "The resistivity times λ is 67.0 × 10⁻¹⁶ Ω m² in the ab plane and 31000 along c, with a harmonic mean of 100. A product of over 999 isn't given as a value, since it is only rough, and the k-mesh's noise can make it far too low.", "The mean plasma frequency is 0.83 eV for the majority spin and 0.00 eV for the minority spin, which add in squares. In these sums the two spins have 0.27 and 0.00 states per eV and atom. With one relaxation time, the current's spin polarisation is 100%, in favour of the majority spin.", "A plasma frequency under 0.2 eV may be mostly the k-mesh's noise.", "The remaining notes are on the crystal's structure and ground state.", "The lowest calculated mixture of competing phases rests on the fitted energy of Cr, with which that metal's compounds are usually off by 0.1 eV for each of its atoms, and seldom by over 0.3. Alloys and other metal-rich compounds of Cr are left out in r²SCAN+U, and one of them might lower the mixture.", "The magnetic order is undecided, since the lowest states are too close to rank with confidence.", "The ground state's Fermi level lies about 0.2 eV above a gap of about 2.2 eV, with 1 electron between them for every 18 atoms.", "The crystal comes out as a metal with its U, which suits insulators: a U favours moments, and an order of charges or orbitals that would open a gap can be missed."]}, "run_times": {"this_property": ["r²SCAN+U single point with band energies, 5 runs (18 atoms, 400 k-points, spin-polarised): from 29 s (bands at 85 k-points) to 3.1 min (bands at 320 k-points) on 16 vCPUs (Intel Xeon), summing to 6.3 min.", "BoltzTraP2, band interpolation and Boltzmann transport, 3 runs (18 atoms, 2 bands): from 3 s (44 irreducible k-points) to 3 s (231 irreducible k-points) on 4 vCPUs (AMD EPYC), summing to 9 s.", "Together these used 1.7 vCPU-hours."]}}